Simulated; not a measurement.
{"formula": "Li3Mg(CO3)(PO4)", "space_group": "P2_1", "property": "relaxed structure and formation energy", "method": {"name": "r²SCAN", "program": "dft", "known_error": "On oxides and halides in our tests, it missed measured formation enthalpies by 0.07 eV per atom and volumes by 1% on average. Its competing phases and elements may have used any of our builds. Put on one zero, their energies agreed within 0.13 meV per atom in nine of ten, but about one magnetic run in fifty ended in another state."}, "notes": ["A learned potential took the relaxation's first steps, and DFT finished it. No distortion of lower symmetry was looked for, except any that an order of spins or orbitals brings, so the crystal may be unstable against one.", "The hull is built from a list of measured and predicted phases of these elements, in the same method. Most of those were relaxed by a learned potential and then loosely by DFT, which in a few left the potential's cell as it was.", "A label such as Li1 counts that element's sites, in the structure's order.", "The relaxed crystal is itself among the listed phases, one from the Materials Project.", "The gap in r²SCAN is typically 20 to 30% too narrow, by our tests."], "values": {"formation_energy_eV_per_atom": -2.391, "energy_above_hull_meV_per_atom": 52, "cohesive_energy_eV_per_atom": 5.26, "band_gap_eV": 6.34, "gap_is_direct": true, "least_direct_gap_eV": 6.34, "density_g_per_cm3": 2.54, "volume_Å3_per_atom": 10.08, "magnetic_order": "none", "dimensions_of_bonding": 3, "is_polar": true, "nearest_neighbours_Å": {"C–O": 1.28, "P–O": 1.54, "Li–O": 1.95, "Mg–O": 1.96}, "neighbours": {"Li1": "6 O (5 at 2.00 to 2.11 and 1 at 2.58 Å) [LiO₆ octahedron, uneven bonds, angles 75 to 103°]", "Li2": "5 O at 1.95 to 2.33 Å", "Li3": "4 O (2 at 1.95, 1 at 1.98 and 1 at 2.42 Å) [LiO₄, with angles of 96, 100, 106 and 148°]", "Mg": "6 O (5 at 1.96 to 2.12 and 1 at 2.45 Å) [1 more O at 2.90 Å]", "C": "3 O (1 at 1.28 and 2 at 1.29 Å)", "P": "4 O (3 at 1.54 and 1 at 1.55 Å)", "O1": "1 P at 1.54 Å, 1 Mg at 2.00 Å and 2 Li at 2.00 and 2.28 Å", "O2": "1 P at 1.55 Å, 1 Mg at 2.02 Å and 2 Li at 2.03 and 2.07 Å", "O3": "1 P at 1.54 Å, 1 Li at 1.95 Å and 1 Mg at 1.96 Å", "O4": "1 C at 1.29 Å, 3 Li (1 at 2.04, 1 at 2.09 and 1 at 2.33 Å) and 1 Mg at 2.12 Å", "O5": "1 P at 1.54 Å and 3 Li (1 at 1.95, 1 at 1.98 and 1 at 2.42 Å)", "O6": "1 C at 1.29 Å, 3 Li (1 at 2.03, 1 at 2.11 and 1 at 2.58 Å) and 1 Mg at 2.45 Å", "O7": "1 C at 1.28 Å, 1 Li at 1.95 Å and 1 Mg at 2.06 Å"}, "shortest_distances_of_other_pairs_Å": {"Li–C": 2.52, "Li–P": 2.6, "Mg–C": 2.61, "Li–Mg": 2.74, "Li–Li": 2.97}, "lowest_mixture_of_other_formulas": [{"formula": "Li3PO4", "space_group": "Pmn2_1", "share_of_atoms": 0.615, "formation_energy_eV_per_atom": -2.588, "structure_is_from": "the Materials Project"}, {"formula": "MgCO3", "space_group": "R-3c", "share_of_atoms": 0.385, "formation_energy_eV_per_atom": -2.211, "structure_is_from": "the Materials Project"}], "energy_above_that_mixture_meV_per_atom": 52}, "structure": {"cell": {"a": 4.966, "b": 6.391, "c": 8.263, "beta": 91.89}, "sites": [["Li", "2a", 0.0265, 0, 0.0021], ["Li", "2a", 0.4118, 0.2808, 0.8298], ["Li", "2a", 0.4369, 0.1195, 0.4819], ["Mg", "2a", 0.0488, 0.765, 0.7253], ["C", "2a", 0.4741, 0.2699, 0.1339], ["P", "2a", 0.0453, 0.7648, 0.3334], ["O", "2a", 0.0491, 0.0736, 0.7672], ["O", "2a", 0.0722, 0.4531, 0.7637], ["O", "2a", 0.084, 0.2505, 0.5004], ["O", "2a", 0.2256, 0.2595, 0.0843], ["O", "2a", 0.3527, 0.7831, 0.3549], ["O", "2a", 0.3401, 0.7827, 0.9706], ["O", "2a", 0.4636, 0.7661, 0.7147]], "relaxed_in": "r²SCAN", "before_relaxation": {"source": "a calculated one from the Alexandria database", "space_group": "P2_1", "cell": {"a": 5.057, "b": 6.482, "c": 8.417, "beta": 92.41}, "sites": [["Li", "2a", 0.041, 0, 0.0028], ["Li", "2a", 0.4156, 0.2921, 0.8215], ["Li", "2a", 0.4368, 0.1271, 0.4783], ["Mg", "2a", 0.0524, 0.7714, 0.7223], ["C", "2a", 0.4633, 0.2801, 0.1322], ["P", "2a", 0.0418, 0.7708, 0.3355], ["O", "2a", 0.0539, 0.0809, 0.7643], ["O", "2a", 0.0732, 0.4588, 0.7615], ["O", "2a", 0.087, 0.2583, 0.5006], ["O", "2a", 0.2127, 0.2674, 0.0903], ["O", "2a", 0.3464, 0.7886, 0.3593], ["O", "2a", 0.3631, 0.8023, 0.9755], ["O", "2a", 0.4616, 0.7683, 0.7191]]}}, "notes_on_the_results": {"notes": ["Through its 6 O, Li1 shares faces with 2 Mg, edges with 4 Li, and corners with 2 Li (Li–O–Li 110°), 4 C and 2 P. Through its 5 O, Li2 shares edges with 2 Li, 1 C and 1 P, and corners with 4 Li (Li–O–Li 102 to 110°), 4 Mg and 1 P. Through its 4 O, Li3 shares corners with 4 Li (Li–O–Li 95 to 104°), 2 Mg, 1 C and 3 P. Through its 6 O, Mg shares faces with 2 Li, an edge with 1 C, and corners with 6 Li, 1 C and 3 P. Through its 3 O, C shares edges with 1 Li and 1 Mg, and corners with 5 Li and 1 Mg. Through its 4 O, P shares an edge with 1 Li, and corners with 6 Li and 3 Mg.", "The formation energy is relative to bcc Li, hcp Mg, graphite, black P (measured enthalpies usually start from red P or else from white P, which lies higher) and O₂ molecules.", "Another structure of this formula, one from the Materials Project in space group P2_1/m, lies 1 meV per atom below the crystal, which counts as a tie, and has nearly the same volume.", "No moments survive from a start with parallel spins.", "The band gap is direct, at Γ."]}, "run_times": {"relaxation_and_ground_state": ["The learned potential PET-MAD, first guess at the structure, which DFT may not use (26 atoms): 11 s on 4 vCPUs (AMD EPYC).", "r²SCAN single point, 2 runs (26 atoms): 10 s (40 k-points, spin-polarised) and 28 s (144 k-points) on 16 vCPUs (Intel Xeon).", "r²SCAN relaxation (26 atoms, 40 k-points, 6 steps): 16 s on 16 vCPUs (Intel Xeon).", "r²SCAN single point with band energies, 2 runs (26 atoms, 40 k-points): 9 s (bands at 21 k-points) and 18 s (bands at 96 k-points) on 16 vCPUs (Intel Xeon).", "Together these used 22 vCPU-minutes."]}}